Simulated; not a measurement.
{"material": "amorphous SiO₂/largely crystalline HfO₂ with an oxide layer of 75% Li and 25% Ga", "family": "dipole layers between amorphous silica and largely crystalline hafnia", "design": {"dopant": "Li", "codopant": "Ga", "share": 25}, "added_cations_1e14_per_cm2": {"Ga": 1.81, "Li": 5.44}, "method": "Learned potentials made this structure. NEP89 quenched the two films, and PET-MAD relaxed them, and then, with every mass set to 25 u, melted the middle of the stack at 5000 K, held it at 3200 K for 4.5 ps, cooled it to 1400 K in 9 ps and then to 100 K, and relaxed it. r²SCAN at 500 eV (PAW, Γ point, dipole correction) then relaxed it for up to 12 steps, towards 0.12 eV/Å. Atoms tagged 0 stayed where the potentials put them, and those tagged 2 moved as one body. The undoped stacks' and crystalline oxides' values were calculated beforehand in the DFT code, with the same PAW files. A threshold shift is the vacuum step of a blank, which is the same stack with a layer of HfO₂, less this stack's.", "check_against_measurements": "This method missed its check: for six elements, differences between mean shifts were 0.32 V off, where 0.25 was allowed and predicting no change gives 0.44. That supports a large change's direction, and not its size. The other quantities are unchecked. No measured shift was compared for Ga. No measured shift was compared for Li.", "limits": "There is no silicon channel, gate metal or fixed charge, and the layer was put at the interface by hand. The potentials have no explicit long-range electrostatics. PET-MAD's energies favour large dipoles more than r²SCAN's do, so it probably exaggerates differences between layers. The slab's free faces can set its gap. The melt's height is fixed by an assumed volume for each oxide, which the added thickness mostly repeats.", "note": "This is one small glass. Its step scatters from glass to glass by 0.6 to 1.2 V, depending on the layer, so only the mean of many is a prediction. A state's shares are as the DFT code divides it among the atoms, and another division would give other shares.", "zero_of_the_shifts": "The blank only adds HfO₂ to HfO₂, which should shift nothing, yet its vacuum step lies 0.26 ± 0.05 V from that of the stack with no layer, for an unknown cause. So the zero of these shifts is unsure by about that much, and those from the blank were mostly more negative than the measured ones.", "threshold_shift_of_all_cells_V": {"mean": -0.715, "standard_error": 0.075, "cells": 126, "mean_from_the_stack_with_no_layer": -0.449}, "r2SCAN": {"vacuum_step_hafnia_less_silica_eV": -1.557, "slab_gap_eV": 3.462, "highest_filled_state_shares": {"Si": 0.05, "O": 0.93, "Hf": 0.0, "Ga": 0.0, "Li": 0.02}, "lowest_empty_state_shares": {"Si": 0.0, "O": 0.4, "Hf": 0.6, "Ga": 0.0, "Li": 0.0}, "threshold_shift_V": -0.309, "largest_force_left_eV_per_angstrom": 0.083, "dopants": {"Ga": {"effective_coordination_number": 4.33, "oxygen_bond_angstrom": 1.877, "share_of_its_oxygens_on_Si": 0.75, "share_of_its_oxygens_on_Hf": 0.38}, "Li": {"effective_coordination_number": 2.89, "oxygen_bond_angstrom": 1.973, "share_of_its_oxygens_on_Si": 0.72, "share_of_its_oxygens_on_Hf": 0.5}}, "Si_O_Si_bridges": 41, "oxygens_on_one_Si": 14, "O_O_bonds": 0}, "structure_from_the_learned_potentials": {"cell_angstrom": [10.5, 10.5, 28.0], "elements": "Si O O O O Si O Si O O O O O O O O Si O O O O Si Si O Si Si Si Si O O O O O O O O O Si O O O Si Si O O O Si O Si Si Si Si O O Si O O O O O O O Si Si O O Si Si O Si O O O O O O O Hf O O O O O O Hf Hf Hf Hf Hf Hf Hf O O Hf Hf Hf Hf Hf Hf Hf Hf Hf Hf O O O O O Hf O O O Hf O O Hf O O O O O O O O O O O O O Hf O O Hf O O O O O Hf O O O O O Ga Li Li O Li O Li O O O Li Ga O Li", "tags": "00000110011001011111111110001000100000011011111001110100100101001111111022111212111212111222212111111221221221112122111222122212221122221112211211111111111111", "positions_angstrom": [[9.438, 1.567, 7.412], [3.667, 6.087, 7.571], [10.252, 8.343, 5.791], [7.912, 2.169, 7.564], [0.241, 3.894, 8.693], [2.064, 8.109, 13.523], [7.449, 1.428, 13.48], [0.986, 3.529, 7.319], [6.335, 0.138, 7.326], [6.106, 5.594, 11.63], [6.083, 2.256, 11.682], [3.45, 8.221, 9.094], [4.907, 9.695, 5.434], [1.363, 4.205, 12.441], [9.073, 8.654, 8.29], [1.191, 5.782, 10.327], [1.915, 5.583, 11.766], [4.651, 3.812, 10.161], [9.697, 4.229, 10.943], [3.455, 0.5, 16.72], [0.928, 9.17, 12.929], [6.93, 7.055, 11.62], [5.81, 1.712, 13.235], [1.521, 6.701, 12.869], [10.356, 5.079, 9.707], [6.342, 1.71, 7.681], [2.511, 9.424, 8.504], [1.383, 8.343, 5.994], [8.824, 9.377, 12.981], [2.467, 2.821, 7.442], [5.47, 8.047, 7.374], [5.261, 2.635, 6.865], [0.942, 2.133, 10.982], [9.355, 0.16, 6.631], [1.267, 4.969, 6.645], [10.402, 2.577, 6.556], [9.43, 6.233, 9.031], [3.481, 10.419, 5.846], [10.253, 1.352, 8.805], [1.686, 10.26, 9.649], [6.074, 8.334, 12.086], [2.72, 5.62, 6.324], [8.523, 2.488, 14.097], [5.201, 6.354, 9.523], [6.014, 1.82, 9.227], [8.161, 6.644, 12.588], [0.169, 3.268, 11.851], [7.583, 8.795, 6.046], [6.082, 9.27, 6.511], [5.006, 2.218, 10.429], [5.027, 0.327, 16.228], [9.004, 7.684, 9.578], [2.229, 6.995, 5.561], [5.22, 3.157, 13.793], [9.071, 9.065, 6.702], [2.196, 9.582, 5.276], [9.741, 2.664, 13.02], [1.453, 8.596, 7.6], [3.56, 4.339, 5.658], [7.516, 7.542, 10.164], [3.37, 10.364, 7.486], [9.986, 0.114, 11.13], [4.518, 7.212, 8.383], [3.714, 2.834, 6.345], [10.009, 8.115, 10.802], [3.486, 8.646, 13.075], [10.101, 9.224, 11.986], [4.805, 5.302, 10.681], [2.223, 0.652, 18.911], [0.542, 0.838, 10.096], [3.493, 5.696, 11.53], [3.457, 1.497, 5.415], [0.382, 9.84, 20.698], [3.887, 2.066, 20.906], [0.38, 6.182, 16.903], [5.653, 0.272, 17.768], [5.721, 1.53, 15.483], [7.385, 0.593, 22.286], [5.68, 3.524, 19.145], [7.381, 9.839, 20.699], [3.905, 3.334, 16.972], [5.145, 5.507, 15.704], [2.187, 3.405, 19.074], [5.633, 7.0, 22.717], [7.342, 4.789, 18.539], [3.885, 0.592, 22.285], [9.257, 2.317, 17.309], [7.313, 9.8, 18.602], [1.946, 7.522, 17.14], [2.134, 8.431, 21.182], [9.134, 3.184, 21.202], [9.132, 4.558, 22.671], [2.135, 1.743, 22.722], [9.128, 7.341, 17.248], [5.634, 8.43, 21.182], [0.338, 10.088, 18.586], [2.218, 2.087, 17.51], [5.705, 3.607, 15.702], [5.775, 7.25, 16.511], [4.05, 4.648, 18.6], [3.847, 9.723, 18.569], [7.383, 5.85, 22.297], [3.883, 5.85, 22.296], [7.426, 8.579, 17.057], [9.133, 6.999, 22.717], [5.632, 9.804, 22.649], [0.518, 0.975, 17.063], [2.132, 4.558, 22.671], [5.635, 3.182, 21.203], [2.015, 8.651, 18.951], [6.474, 7.617, 14.578], [5.608, 8.744, 19.162], [0.383, 5.849, 22.295], [3.907, 8.084, 17.275], [3.882, 4.59, 20.717], [0.384, 0.593, 22.285], [8.867, 0.654, 18.366], [7.549, 6.048, 16.821], [5.557, 5.958, 18.339], [0.383, 4.591, 20.716], [5.633, 4.558, 22.671], [7.384, 4.592, 20.716], [0.274, 8.81, 17.036], [0.384, 2.068, 20.907], [9.136, 9.803, 22.65], [2.132, 6.999, 22.715], [5.175, 9.399, 15.508], [3.884, 7.314, 20.9], [0.383, 7.313, 20.899], [9.134, 8.429, 21.182], [9.169, 5.922, 18.753], [9.181, 3.437, 19.035], [2.136, 3.182, 21.202], [9.135, 1.742, 22.724], [7.383, 7.313, 20.899], [7.386, 2.068, 20.908], [0.514, 3.44, 17.11], [7.405, 3.359, 17.044], [0.468, 4.864, 18.541], [5.637, 1.743, 22.724], [2.135, 9.805, 22.65], [2.361, 5.88, 18.357], [9.142, 8.684, 19.038], [3.879, 9.838, 20.697], [5.248, 8.933, 13.651], [3.741, 10.385, 11.807], [8.039, 5.607, 14.987], [7.705, 3.852, 14.411], [7.947, 0.369, 11.992], [9.286, 7.236, 15.155], [0.438, 6.439, 14.848], [5.088, 0.285, 13.141], [1.934, 7.772, 15.103], [3.808, 1.259, 10.663], [6.586, 4.171, 12.744], [8.169, 7.911, 13.914], [9.172, 1.737, 15.364], [10.334, 0.071, 15.52]]}, "structure_after_r2SCAN": {"cell_angstrom": [10.5, 10.5, 28.0], "elements": "Si O O O O Si O Si O O O O O O O O Si O O O O Si Si O Si Si Si Si O O O O O O O O O Si O O O Si Si O O O Si O Si Si Si Si O O Si O O O O O O O Si Si O O Si Si O Si O O O O O O O Hf O O O O O O Hf Hf Hf Hf Hf Hf Hf O O Hf Hf Hf Hf Hf Hf Hf Hf Hf Hf O O O O O Hf O O O Hf O O Hf O O O O O O O O O O O O O Hf O O Hf O O O O O Hf O O O O O Ga Li Li O Li O Li O O O Li Ga O Li", "tags": "00000110011001011111111110001000100000011011111001110100100101001111111022111212111212111222212111111221221221112122111222122212221122221112211211111111111111", "positions_angstrom": [[9.438, 1.567, 7.412], [3.667, 6.087, 7.571], [10.252, 8.343, 5.791], [7.912, 2.169, 7.564], [0.241, 3.894, 8.693], [2.347, 8.126, 13.546], [7.723, 1.447, 13.514], [0.986, 3.529, 7.319], [6.335, 0.138, 7.326], [6.124, 5.856, 11.741], [6.342, 2.27, 11.639], [3.45, 8.221, 9.094], [4.907, 9.695, 5.434], [1.514, 4.238, 12.394], [9.073, 8.654, 8.29], [1.214, 5.82, 10.324], [2.015, 5.63, 11.726], [4.941, 3.905, 10.222], [9.775, 4.244, 10.989], [3.868, 0.521, 16.867], [1.25, 9.171, 12.85], [7.107, 7.192, 11.73], [6.128, 1.833, 13.187], [1.762, 6.718, 12.91], [10.382, 5.088, 9.715], [6.342, 1.71, 7.681], [2.511, 9.424, 8.504], [1.383, 8.343, 5.994], [9.151, 9.206, 13.125], [2.467, 2.821, 7.442], [5.47, 8.047, 7.374], [5.261, 2.635, 6.865], [1.016, 2.174, 10.917], [9.355, 0.16, 6.631], [1.267, 4.969, 6.645], [10.402, 2.577, 6.556], [9.43, 6.233, 9.031], [3.481, 10.419, 5.846], [10.253, 1.352, 8.805], [1.748, 10.31, 9.633], [6.507, 8.593, 12.297], [2.72, 5.62, 6.324], [8.827, 2.448, 14.171], [5.315, 6.402, 9.481], [5.94, 1.766, 9.209], [8.292, 6.553, 12.64], [0.309, 3.291, 11.843], [7.583, 8.795, 6.046], [6.082, 9.27, 6.511], [5.147, 2.297, 10.506], [5.447, 0.414, 16.402], [9.098, 7.712, 9.597], [2.229, 6.995, 5.561], [5.615, 3.235, 13.876], [9.071, 9.065, 6.702], [2.196, 9.582, 5.276], [10.027, 2.678, 13.102], [1.453, 8.596, 7.6], [3.56, 4.339, 5.658], [7.633, 7.643, 10.258], [3.37, 10.364, 7.486], [10.142, 0.096, 11.199], [4.518, 7.212, 8.383], [3.714, 2.834, 6.345], [10.152, 8.119, 10.793], [3.801, 8.679, 13.185], [10.336, 9.2, 12.014], [4.955, 5.41, 10.694], [2.63, 0.672, 19.039], [0.578, 0.856, 10.092], [3.569, 5.758, 11.414], [3.457, 1.497, 5.415], [0.813, 9.861, 20.81], [4.317, 2.087, 21.019], [0.796, 6.2, 17.012], [6.065, 0.291, 17.938], [6.152, 1.643, 15.741], [7.816, 0.614, 22.399], [6.11, 3.531, 19.244], [7.812, 9.86, 20.812], [4.29, 3.332, 17.108], [5.45, 5.514, 16.007], [2.593, 3.437, 19.193], [6.064, 7.021, 22.83], [7.758, 4.808, 18.685], [4.315, 0.613, 22.398], [9.669, 2.34, 17.404], [7.739, 9.813, 18.714], [2.353, 7.547, 17.207], [2.564, 8.452, 21.295], [9.565, 3.205, 21.315], [9.563, 4.579, 22.784], [2.566, 1.764, 22.834], [9.546, 7.354, 17.38], [6.065, 8.451, 21.295], [0.755, 10.108, 18.689], [2.633, 2.115, 17.634], [6.122, 3.642, 15.789], [6.182, 7.262, 16.679], [4.485, 4.68, 18.683], [4.26, 9.732, 18.681], [7.814, 5.871, 22.409], [4.314, 5.872, 22.409], [7.872, 8.619, 17.151], [9.564, 7.02, 22.83], [6.063, 9.826, 22.762], [0.924, 1.002, 17.172], [2.562, 4.579, 22.784], [6.066, 3.203, 21.316], [2.422, 8.665, 19.032], [6.746, 7.584, 14.719], [6.029, 8.743, 19.262], [0.814, 5.87, 22.408], [4.306, 8.11, 17.352], [4.312, 4.611, 20.83], [0.815, 0.614, 22.398], [9.274, 0.67, 18.46], [7.943, 6.085, 17.001], [5.998, 5.997, 18.564], [0.813, 4.612, 20.828], [6.064, 4.579, 22.783], [7.815, 4.613, 20.829], [0.673, 8.837, 17.123], [0.815, 2.089, 21.019], [9.567, 9.824, 22.763], [2.563, 7.02, 22.828], [5.63, 9.513, 15.643], [4.315, 7.335, 21.013], [0.813, 7.334, 21.011], [9.565, 8.45, 21.295], [9.611, 5.945, 18.88], [9.614, 3.437, 19.149], [2.566, 3.203, 21.315], [9.565, 1.763, 22.837], [7.814, 7.334, 21.012], [7.816, 2.089, 21.02], [0.918, 3.469, 17.207], [7.874, 3.447, 17.136], [0.905, 4.878, 18.65], [6.067, 1.764, 22.837], [2.566, 9.826, 22.763], [2.789, 5.906, 18.437], [9.57, 8.7, 19.154], [4.31, 9.86, 20.81], [5.527, 9.046, 13.835], [3.893, 10.591, 12.06], [8.703, 5.361, 15.434], [8.074, 3.854, 14.531], [7.744, -0.196, 12.317], [9.635, 7.082, 15.259], [0.838, 6.428, 14.949], [5.359, 0.419, 13.292], [2.227, 7.804, 15.137], [3.902, 1.468, 10.93], [7.126, 4.664, 12.93], [8.466, 7.724, 14.052], [9.483, 1.711, 15.453], [10.679, 0.078, 15.662]]}, "run_times": ["melt and quench of 2 cells with the learned potential PET-MAD, 64 runs (158 atoms): 2,067 to 6,569 s each on 4 vCPUs (AMD EPYC, Intel Xeon).", "r²SCAN relaxation, 126 runs (158 atoms): 96 to 869 s each on 16 vCPUs (AMD EPYC, Intel Xeon).", "HSE06 single point, 4 runs (158 atoms): 362 to 880 s each on 16 vCPUs (AMD EPYC, Intel Xeon)."]}